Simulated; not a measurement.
{"formula": "HgCd2SeS2", "space_group": "Cmc2_1", "property": "dielectric response", "method": {"name": "r²SCAN perturbation theory for the field, and r²SCAN+rVV10 finite displacements for the vibrations, at 0 K", "program": "dft", "known_error": "In our tests against measurements, in r²SCAN, electronic permittivities of main-group and closed-shell compounds were typically 4% too high (65 crystals), and static ones under 20 were 4% off (85, mostly measured at room temperature)."}, "notes": ["In our tests on crystals that have gaps under 1.5 eV and no Pb or Bi, the electronic permittivity was up to 40% off.", "The indices and the reflectance, at normal incidence, hold well below the gap and above the vibrations, and the polarisability is by Clausius and Mossotti's relation. A single permittivity is a mean over directions, and the single index and the reflectance follow from the mean electronic permittivity. The principal indices are listed lowest first, and the birefringence is their spread.", "Tensors have x along a and y in the plane of a and b, and a Born tensor is that of the atom at its site's listed position, with a row for each direction of the field.", "The listed frequencies are harmonic, at Γ and transverse, with each degenerate set given once. Stability away from Γ wasn't calculated.", "The static permittivity is for a cell that keeps its shape, so it leaves out any part from a piezoelectric strain.", "The values leave out spin–orbit coupling.", "The remaining notes are on the crystal's structure and ground state.", "Without spin–orbit coupling, a narrow gap in r²SCAN+rVV10 of a compound of Sb, Te, Hg or Tl can be too wide as well as too narrow."], "caution": "Some of these results are doubtful; see the notes after them.", "values": {"static_permittivity": 12.1, "electronic_permittivity": 6.8, "ionic_permittivity": 5.25, "refractive_index": 2.61, "principal_refractive_indices": [2.601, 2.602, 2.622], "birefringence": 0.021, "reflectance_below_the_gap": 0.199, "electronic_polarisability_Å3_per_formula_unit": 24.8, "static_permittivity_tensor": [[11.2, 0, 0], [0, 11.6, 0], [0, 0, 13.3]], "electronic_permittivity_tensor": [[6.77, 0, 0], [0, 6.77, 0], [0, 0, 6.88]], "born_charges_e": [{"site": "Hg", "mean": 2.61, "tensor": [[2.5, 0, 0], [0, 2.57, 0.11], [0, -0.18, 2.78]]}, {"site": "Cd", "mean": 2.23, "tensor": [[2.24, -0.15, 0.09], [0.18, 2.21, 0.07], [-0.15, -0.09, 2.25]]}, {"site": "Se", "mean": -2.21, "tensor": [[-2.07, 0, 0], [0, -2.18, 0.03], [0, -0.06, -2.39]]}, {"site": "S", "mean": -2.44, "tensor": [[-2.46, 0.01, -0.01], [-0.17, -2.4, -0.01], [-0.08, -0.03, -2.44]]}], "infrared_active_frequencies_cm-1": [24, 37, 40, 46, 50, 56, 64, 105, 108, 121, 127, 150, 158, 174, 174, 175, 240, 245, 246, 259, 270, 271, 287, 288, 289], "permittivity_that_each_adds": [0.16, 0.07, 0.41, 0.11, 0.18, 0.02, 0.0, 0.02, 0.02, 0.01, 0.0, 0.89, 0.69, 0.03, 0.84, 0.1, 0.44, 0.52, 0.55, 0.18, 0.0, 0.03, 0.0, 0.0, 0.0], "other_optical_frequencies_cm-1": [28, 51, 61, 121, 180, 242, 271, 280], "highest_polar_longitudinal_frequency_cm-1": 289}, "structure": {"cell": {"a": 12.623, "b": 7.278, "c": 6.87}, "sites": [["Hg", "4a", 0, 0.1774, 0], ["Cd", "8b", 0.1722, 0.3383, 0.4831], ["Se", "4a", 0, 0.1718, 0.6115], ["S", "8b", 0.1696, 0.3363, 0.114]], "relaxed_in": "r²SCAN+rVV10", "starting_structure": "a calculated one from the Alexandria database"}, "ground_state": {"method": "r²SCAN+rVV10", "program": "dft", "energy_above_hull_meV_per_atom": 29, "magnetic_order": "none"}, "notes_on_the_results": {"notes": ["The least direct gap is only 0.81 eV in r²SCAN, whose gaps are usually too narrow, so the electronic permittivity and the figures that follow from it may be too large. In our tests r²SCAN's ε∞ was 7% above measurement in GaAs, but 29% in Cu₂O, whose band edge has d states.", "Of the 5.25 that the ions add to the mean permittivity, 0.89 comes from the vibration at 150 cm⁻¹ (kinetic energy 77% Se, 11% Hg and 11% Cd), 0.84 from that at 174 cm⁻¹ (63% Se and 28% Cd) and 0.69 from that at 158 cm⁻¹ (80% Se). The lowest vibration that adds 0.1 or more is at 24 cm⁻¹ (68% Hg, 16% Cd and 12% Se), and adds 0.16. The polar vibrations' mean frequency, weighted by what each adds and taken over inverse squares, is 79 cm⁻¹.", "The lowest optical vibration's kinetic energy is 68% Hg, 16% Cd and 12% Se, and the highest one's 95% S."]}, "run_times": {"this_property": ["r²SCAN+rVV10 finite-difference Γ-point phonons with their ground state (12 atoms, 72 k-points): 3.8 min on 16 vCPUs (AMD EPYC).", "r²SCAN DFPT permittivity and Born charges with their ground state (12 atoms, 72 k-points, further k-points of its own for the field's response): 69 s on 16 vCPUs (AMD EPYC).", "Together these used 79 vCPU-minutes."]}}